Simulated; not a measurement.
{"formula": "CeAgOTe", "space_group": "P4/nmm", "property": "refractive index and optical absorption", "method": {"name": "r²SCAN by independent particles, moved to HSE06's gap, without excitons, local fields, phonons or spin–orbit coupling", "program": "dft", "known_error": "We have no test on magnets, and in our tests on 54 other crystals with direct gaps over 1.2 eV, it missed the refractive index measured below the gap by 3% on average."}, "notes": ["Spin–orbit coupling, which is left out, splits a partly filled f shell, and may change the gap and this spectrum markedly.", "The onsets share the error of HSE06's gap. We have no test on such magnets, and in our tests on 44 magnetic insulators of 3d metals HSE06 missed the measured gap by 0.7 eV on average.", "The remaining notes are on the crystal's structure and ground state.", "r²SCAN leaves the 4f electron of trivalent Ce at the Fermi level, which can make an insulator a metal. A partly filled 4f shell has several states in r²SCAN, and a calculation can end in one that is up to 0.1 eV per atom above the lowest.", "Beside the open 4f shell of trivalent Ce, Eu or Yb, the gap in r²SCAN usually opens at the 4f levels, and was 4 to 8 times too narrow in our tests on five oxides.", "r²SCAN can choose the wrong magnetic order, or give one to a crystal that really has none."], "caution": "Some of these results are doubtful; see the notes after them.", "structure": {"origin_choice": 2, "cell": {"a": 4.196, "c": 9.965}, "sites": [["Ag", "2a", 0.75, 0.25, 0], ["Ce", "2c", 0.25, 0.25, 0.3853], ["O", "2b", 0.75, 0.25, 0.5], ["Te", "2c", 0.25, 0.25, 0.7991]], "relaxed_in": "r²SCAN", "starting_structure": "a calculated one from the Open Quantum Materials Database"}, "values": {"refractive_index_at_long_wavelengths": 2.57, "electronic_permittivity": 6.59, "refractive_index_at_589_nm": 2.74, "refractive_index_at_589_nm_by_polarisation": {"across c": 2.71, "along c": 2.8}, "birefringence_at_long_wavelengths": 0.081, "birefringence_at_589_nm": 0.121, "abbe_number": null, "onset_of_direct_absorption_at_1_per_μm_eV": 2.4, "onset_above_band_gap_eV": 0.03, "onset_of_direct_absorption_at_10_per_μm_eV": 3.77, "direct_absorption_at_589_nm_per_μm": 0, "efficiency_of_an_ideal_solar_cell_0.5_μm_thick_by_direct_absorption_percent": 13.0}, "ground_state": {"method": "r²SCAN", "program": "dft", "energy_above_hull_meV_per_atom": 0, "magnetic_order": "antiferromagnetic", "kind_of_order_is_decided_in_this_method": false}, "notes_on_the_results": {"notes": ["Every transition is moved up by 1.61 eV, which makes the least direct gap 2.37 eV, as in HSE06. That is also its band gap.", "The transition across r²SCAN's least direct gap is forbidden or nearly so: its Kane energy 2|p|²/m is under 0.01 eV. The first transition at that point whose mean Kane energy is 1 eV or more lies 1.66 eV higher.", "Some polarisation reaches 1 per μm at 2.37 eV, and at 2.52 eV all of them do, a spread of 0.15 eV. By axis, it is first reached at 2.42 eV across c and 2.39 eV along c.", "Up to 9 eV, the mean ε₂, smoothed by 0.1 eV, has peaks of 0.63 at 2.6 eV, 10 at 5.2 eV and 13 at 6.4 eV.", "The mean index rises by 0.1888 from 656 to 486 nm, for an Abbe number of 9.2, which doesn't count, since the crystal absorbs at or near those wavelengths.", "Sunlight (AM1.5G) offers 7.9 mA/cm² above the band gap of 2.37 eV, of which a film 500 nm thick on a mirror, with no reflection at its front, absorbs 6.8. With only the radiative loss of a perfect absorber with that gap, a film's efficiency would be 13.0%. That is as uncertain as the absorption near the edge.", "The shift exceeds the gap that it corrects, so the strength of the absorption near the edge is uncertain. Where that absorption is strong, the index is uncertain too, even at long wavelengths. In a magnet one shift for all transitions is crude, and those within an ion's own shell, which colour many such crystals, are missing. Its magnetic order, with its orbitals, has less symmetry than the given structure, and so adds to any difference between polarisations. Domains, or warmth, would average that part out. If p, d or f levels of Te form a band edge, spin–orbit coupling mixes them, which can brighten a weak or forbidden transition, though not one that parity forbids, and can shrink the spread between polarisations. r²SCAN misplaces the f levels of Ce, so the transitions from or to them are unreliable.", "The order of its spins splits polarisations that the given structure makes alike, so the spread of the onsets is unsure, and the birefringence may owe something to that order.", "The remaining notes are on the crystal's structure and ground state.", "The magnetic order is undecided, since the states that were compared may fill their orbitals differently.", "In its magnetic order, a distortion shifts atoms by up to 0.02 Å, which is averaged out in the structure that is given."]}, "run_times": {"this_property": ["HSE06 single point with band energies (16 atoms, 30 k-points, bands at 10 k-points, spin-polarised): 60 min on 16 vCPUs (Intel Xeon).", "r²SCAN single point with independent-particle optics, 2 runs (16 atoms, 120 k-points, spin-polarised): 6.3 min (1 k-point for the optics, 72 empty bands) and 53 min (114 empty bands, k·p interpolation between the k-points) on 16 vCPUs (Intel Xeon).", "Together these used 32 vCPU-hours."]}}